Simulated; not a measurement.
{"series": "A molecule breaks one of a surface atom's bonds (the etchant: HCOOH; the proton's relay: none; the atom's end groups: (OH)₂; the atom's bonds to the solid: 2; the earlier steps: 1 × H₂O; the kind of bond: one to the solid)", "what_changes": "the surface and its site", "about": "These values are gathered from the members' own records, and the series may have further members that aren't given here. A pair of members is compared in the methods that have both. The methods disagree on it if two put it in opposite orders, each by more than any stated margin, and it's otherwise too close to tell if one is within that margin. Signs are counted likewise. A percentage is null where the mean size is within the margin. Agreement between methods doesn't show that they're right.", "quantities": [{"quantity": "the barrier from the lowest earlier minimum on the surface to the saddle, in eV", "methods_and_checks": ["Plane-wave PAW DFT on slabs in VASP 6.6.1, with no zero-point terms. A learned potential proposed the structures, r²SCAN+rVV10 converged them, and any other method is a single point on those. Where 17 saddles from the same search were set against experiments, mostly for small molecules on silicon and metals, r²SCAN+rVV10's energy from the gas was off by 0.38 eV on average (70% of their mean size), and too low in 16. Against seven measured activation energies of eliminations from silanes, halodisilanes and germanes in the gas, r²SCAN+rVV10 with zero-point terms was off by 0.18 eV on average (8%), and missed our mark on the changes between like reactions (0.28 eV off, or about 100% of their mean size). On those molecules ωB97M-V (7%) and CCSD(T) (5%) met our marks. The highest step of one atom's removal didn't predict the measured activation energies of eight whole etches of Si and SiO₂, and missed our mark. Three of those, all by halogens or their atoms, had a stage for which no path to a stable product was found, and the other five were off by 0.8 eV on average (about 80%). These checks, and any counts of repeated searches, are from calculations in our DFT code, another code. The quickest 26 of 28 steps that were searched afresh in both codes had the same sort of outcome, though in one a search found only a part of the path. Their r²SCAN+rVV10 barriers and other energies differed by a mean 0.018 eV (under 2%), and by at most 0.05 eV but for two reaction energies (0.13 and 0.28 eV), whose searches probably found different products. The other 2 weren't compared. RPBE has no dispersion term, so can put a state that dispersion binds, as it does a large adsorbed molecule, far too high. The methods' agreement is therefore also counted without it. A value “on a cluster” is a hybrid's on the slab, corrected to the named method on a cluster that is cut from it, and so isn't independent of that hybrid's."], "members": [{"member": "amorphous SiO₂ with 4.1 OH per nm²; site 1; (*O)₂Si(OH)₂; bond to *O (a back bond)", "note": "Its own record lists a doubt.", "r²SCAN+rVV10": 1.4, "CCSD(T) on a cluster": 1.54, "HSE06-D3(BJ)": 1.49, "rev-vdW-DF2": 1.35, "RPBE": 1.61, "ωB97M-V on a cluster": 1.47}, {"member": "α-cristobalite SiO₂(101) with 4.9 single silanols per nm²; site 1; (*O)₂Si(OH)₂; bond to *O (a back bond)", "r²SCAN+rVV10": 1.38, "CCSD(T) on a cluster": 1.48, "HSE06-D3(BJ)": 1.46, "rev-vdW-DF2": 1.35, "RPBE": 1.53, "ωB97M-V on a cluster": 1.41}], "agreement": {"margin": 0.03, "all methods but CCSD(T) on a cluster and RPBE and ωB97M-V on a cluster": {"on_each_member's_sign": {"agree": 2, "disagree": 0}, "on_each_pair's_order": {"agree": 0, "disagree": 0, "too_close_to_tell": 1}}, "all methods": {"on_each_member's_sign": {"agree": 2, "disagree": 0}, "on_each_pair's_order": {"agree": 0, "disagree": 0, "too_close_to_tell": 1}}, "HSE06-D3(BJ) against r²SCAN+rVV10": {"on_each_member's_sign": {"agree": 2, "disagree": 0}, "on_each_pair's_order": {"agree": 0, "disagree": 0, "too_close_to_tell": 1}, "mean_difference": 0.085, "mean_absolute_difference_as_percent_of_the_mean_size": 6.1, "mean_absolute_difference_in_changes_between_members_as_percent_of_their_mean_size": null}, "rev-vdW-DF2 against r²SCAN+rVV10": {"on_each_member's_sign": {"agree": 2, "disagree": 0}, "on_each_pair's_order": {"agree": 0, "disagree": 0, "too_close_to_tell": 1}, "mean_difference": -0.04, "mean_absolute_difference_as_percent_of_the_mean_size": 2.9, "mean_absolute_difference_in_changes_between_members_as_percent_of_their_mean_size": null}, "CCSD(T) on a cluster against r²SCAN+rVV10": {"on_each_member's_sign": {"agree": 2, "disagree": 0}, "on_each_pair's_order": {"agree": 0, "disagree": 0, "too_close_to_tell": 1}, "mean_difference": 0.12, "mean_absolute_difference_as_percent_of_the_mean_size": 8.6, "mean_absolute_difference_in_changes_between_members_as_percent_of_their_mean_size": null}, "RPBE against r²SCAN+rVV10": {"on_each_member's_sign": {"agree": 2, "disagree": 0}, "on_each_pair's_order": {"agree": 0, "disagree": 0, "too_close_to_tell": 1}, "mean_difference": 0.18, "mean_absolute_difference_as_percent_of_the_mean_size": 12.9, "mean_absolute_difference_in_changes_between_members_as_percent_of_their_mean_size": null}, "ωB97M-V on a cluster against r²SCAN+rVV10": {"on_each_member's_sign": {"agree": 2, "disagree": 0}, "on_each_pair's_order": {"agree": 0, "disagree": 0, "too_close_to_tell": 1}, "mean_difference": 0.05, "mean_absolute_difference_as_percent_of_the_mean_size": 3.6, "mean_absolute_difference_in_changes_between_members_as_percent_of_their_mean_size": null}}}, {"quantity": "the largest rise on the whole way from the reactants to the products, any desorption included, in eV", "methods_and_checks": ["Plane-wave PAW DFT on slabs in VASP 6.6.1, with no zero-point terms. A learned potential proposed the structures, r²SCAN+rVV10 converged them, and any other method is a single point on those. Where 17 saddles from the same search were set against experiments, mostly for small molecules on silicon and metals, r²SCAN+rVV10's energy from the gas was off by 0.38 eV on average (70% of their mean size), and too low in 16. Against seven measured activation energies of eliminations from silanes, halodisilanes and germanes in the gas, r²SCAN+rVV10 with zero-point terms was off by 0.18 eV on average (8%), and missed our mark on the changes between like reactions (0.28 eV off, or about 100% of their mean size). On those molecules ωB97M-V (7%) and CCSD(T) (5%) met our marks. The highest step of one atom's removal didn't predict the measured activation energies of eight whole etches of Si and SiO₂, and missed our mark. Three of those, all by halogens or their atoms, had a stage for which no path to a stable product was found, and the other five were off by 0.8 eV on average (about 80%). These checks, and any counts of repeated searches, are from calculations in our DFT code, another code. The quickest 26 of 28 steps that were searched afresh in both codes had the same sort of outcome, though in one a search found only a part of the path. Their r²SCAN+rVV10 barriers and other energies differed by a mean 0.018 eV (under 2%), and by at most 0.05 eV but for two reaction energies (0.13 and 0.28 eV), whose searches probably found different products. The other 2 weren't compared. RPBE has no dispersion term, so can put a state that dispersion binds, as it does a large adsorbed molecule, far too high. The methods' agreement is therefore also counted without it. A value “on a cluster” is a hybrid's on the slab, corrected to the named method on a cluster that is cut from it, and so isn't independent of that hybrid's."], "members": [{"member": "amorphous SiO₂ with 4.1 OH per nm²; site 1; (*O)₂Si(OH)₂; bond to *O (a back bond)", "note": "Its own record lists a doubt.", "r²SCAN+rVV10": 1.4, "CCSD(T) on a cluster": 1.54, "HSE06-D3(BJ)": 1.49, "rev-vdW-DF2": 1.35, "RPBE": 1.61, "ωB97M-V on a cluster": 1.47}, {"member": "α-cristobalite SiO₂(101) with 4.9 single silanols per nm²; site 1; (*O)₂Si(OH)₂; bond to *O (a back bond)", "r²SCAN+rVV10": 1.38, "CCSD(T) on a cluster": 1.48, "HSE06-D3(BJ)": 1.46, "rev-vdW-DF2": 1.35, "RPBE": 1.53, "ωB97M-V on a cluster": 1.41}], "agreement": {"margin": 0.03, "all methods but CCSD(T) on a cluster and RPBE and ωB97M-V on a cluster": {"on_each_member's_sign": {"agree": 2, "disagree": 0}, "on_each_pair's_order": {"agree": 0, "disagree": 0, "too_close_to_tell": 1}}, "all methods": {"on_each_member's_sign": {"agree": 2, "disagree": 0}, "on_each_pair's_order": {"agree": 0, "disagree": 0, "too_close_to_tell": 1}}, "HSE06-D3(BJ) against r²SCAN+rVV10": {"on_each_member's_sign": {"agree": 2, "disagree": 0}, "on_each_pair's_order": {"agree": 0, "disagree": 0, "too_close_to_tell": 1}, "mean_difference": 0.085, "mean_absolute_difference_as_percent_of_the_mean_size": 6.1, "mean_absolute_difference_in_changes_between_members_as_percent_of_their_mean_size": null}, "rev-vdW-DF2 against r²SCAN+rVV10": {"on_each_member's_sign": {"agree": 2, "disagree": 0}, "on_each_pair's_order": {"agree": 0, "disagree": 0, "too_close_to_tell": 1}, "mean_difference": -0.04, "mean_absolute_difference_as_percent_of_the_mean_size": 2.9, "mean_absolute_difference_in_changes_between_members_as_percent_of_their_mean_size": null}, "CCSD(T) on a cluster against r²SCAN+rVV10": {"on_each_member's_sign": {"agree": 2, "disagree": 0}, "on_each_pair's_order": {"agree": 0, "disagree": 0, "too_close_to_tell": 1}, "mean_difference": 0.12, "mean_absolute_difference_as_percent_of_the_mean_size": 8.6, "mean_absolute_difference_in_changes_between_members_as_percent_of_their_mean_size": null}, "RPBE against r²SCAN+rVV10": {"on_each_member's_sign": {"agree": 2, "disagree": 0}, "on_each_pair's_order": {"agree": 0, "disagree": 0, "too_close_to_tell": 1}, "mean_difference": 0.18, "mean_absolute_difference_as_percent_of_the_mean_size": 12.9, "mean_absolute_difference_in_changes_between_members_as_percent_of_their_mean_size": null}, "ωB97M-V on a cluster against r²SCAN+rVV10": {"on_each_member's_sign": {"agree": 2, "disagree": 0}, "on_each_pair's_order": {"agree": 0, "disagree": 0, "too_close_to_tell": 1}, "mean_difference": 0.05, "mean_absolute_difference_as_percent_of_the_mean_size": 3.6, "mean_absolute_difference_in_changes_between_members_as_percent_of_their_mean_size": null}}}, {"quantity": "the saddle's energy from the gas, in eV", "methods_and_checks": ["Plane-wave PAW DFT on slabs in VASP 6.6.1, with no zero-point terms. A learned potential proposed the structures, r²SCAN+rVV10 converged them, and any other method is a single point on those. Where 17 saddles from the same search were set against experiments, mostly for small molecules on silicon and metals, r²SCAN+rVV10's energy from the gas was off by 0.38 eV on average (70% of their mean size), and too low in 16. Against seven measured activation energies of eliminations from silanes, halodisilanes and germanes in the gas, r²SCAN+rVV10 with zero-point terms was off by 0.18 eV on average (8%), and missed our mark on the changes between like reactions (0.28 eV off, or about 100% of their mean size). On those molecules ωB97M-V (7%) and CCSD(T) (5%) met our marks. The highest step of one atom's removal didn't predict the measured activation energies of eight whole etches of Si and SiO₂, and missed our mark. Three of those, all by halogens or their atoms, had a stage for which no path to a stable product was found, and the other five were off by 0.8 eV on average (about 80%). These checks, and any counts of repeated searches, are from calculations in our DFT code, another code. The quickest 26 of 28 steps that were searched afresh in both codes had the same sort of outcome, though in one a search found only a part of the path. Their r²SCAN+rVV10 barriers and other energies differed by a mean 0.018 eV (under 2%), and by at most 0.05 eV but for two reaction energies (0.13 and 0.28 eV), whose searches probably found different products. The other 2 weren't compared. RPBE has no dispersion term, so can put a state that dispersion binds, as it does a large adsorbed molecule, far too high. The methods' agreement is therefore also counted without it. A value “on a cluster” is a hybrid's on the slab, corrected to the named method on a cluster that is cut from it, and so isn't independent of that hybrid's."], "members": [{"member": "amorphous SiO₂ with 4.1 OH per nm²; site 1; (*O)₂Si(OH)₂; bond to *O (a back bond)", "note": "Its own record lists a doubt.", "r²SCAN+rVV10": 0.52, "CCSD(T) on a cluster": 0.7, "HSE06-D3(BJ)": 0.62, "rev-vdW-DF2": 0.53, "RPBE": 1.38, "ωB97M-V on a cluster": 0.63}, {"member": "α-cristobalite SiO₂(101) with 4.9 single silanols per nm²; site 1; (*O)₂Si(OH)₂; bond to *O (a back bond)", "r²SCAN+rVV10": 0.49, "CCSD(T) on a cluster": 0.65, "HSE06-D3(BJ)": 0.61, "rev-vdW-DF2": 0.52, "RPBE": 1.19, "ωB97M-V on a cluster": 0.57}], "agreement": {"margin": 0.03, "all methods but CCSD(T) on a cluster and RPBE and ωB97M-V on a cluster": {"on_each_member's_sign": {"agree": 2, "disagree": 0}, "on_each_pair's_order": {"agree": 0, "disagree": 0, "too_close_to_tell": 1}}, "all methods": {"on_each_member's_sign": {"agree": 2, "disagree": 0}, "on_each_pair's_order": {"agree": 0, "disagree": 0, "too_close_to_tell": 1}}, "HSE06-D3(BJ) against r²SCAN+rVV10": {"on_each_member's_sign": {"agree": 2, "disagree": 0}, "on_each_pair's_order": {"agree": 0, "disagree": 0, "too_close_to_tell": 1}, "mean_difference": 0.11, "mean_absolute_difference_as_percent_of_the_mean_size": 21.8, "mean_absolute_difference_in_changes_between_members_as_percent_of_their_mean_size": 66.7}, "rev-vdW-DF2 against r²SCAN+rVV10": {"on_each_member's_sign": {"agree": 2, "disagree": 0}, "on_each_pair's_order": {"agree": 0, "disagree": 0, "too_close_to_tell": 1}, "mean_difference": 0.02, "mean_absolute_difference_as_percent_of_the_mean_size": 4.0, "mean_absolute_difference_in_changes_between_members_as_percent_of_their_mean_size": 66.7}, "CCSD(T) on a cluster against r²SCAN+rVV10": {"on_each_member's_sign": {"agree": 2, "disagree": 0}, "on_each_pair's_order": {"agree": 0, "disagree": 0, "too_close_to_tell": 1}, "mean_difference": 0.17, "mean_absolute_difference_as_percent_of_the_mean_size": 33.7, "mean_absolute_difference_in_changes_between_members_as_percent_of_their_mean_size": 66.7}, "RPBE against r²SCAN+rVV10": {"on_each_member's_sign": {"agree": 2, "disagree": 0}, "on_each_pair's_order": {"agree": 0, "disagree": 0, "too_close_to_tell": 1}, "mean_difference": 0.78, "mean_absolute_difference_as_percent_of_the_mean_size": 154.5, "mean_absolute_difference_in_changes_between_members_as_percent_of_their_mean_size": 533.3}, "ωB97M-V on a cluster against r²SCAN+rVV10": {"on_each_member's_sign": {"agree": 2, "disagree": 0}, "on_each_pair's_order": {"agree": 0, "disagree": 0, "too_close_to_tell": 1}, "mean_difference": 0.095, "mean_absolute_difference_as_percent_of_the_mean_size": 18.8, "mean_absolute_difference_in_changes_between_members_as_percent_of_their_mean_size": 100.0}}}, {"quantity": "the adsorption energy, in eV", "methods_and_checks": ["Plane-wave PAW DFT on slabs in VASP 6.6.1, with no zero-point terms. A learned potential proposed the structures, r²SCAN+rVV10 converged them, and any other method is a single point on those. Where 17 saddles from the same search were set against experiments, mostly for small molecules on silicon and metals, r²SCAN+rVV10's energy from the gas was off by 0.38 eV on average (70% of their mean size), and too low in 16. Against seven measured activation energies of eliminations from silanes, halodisilanes and germanes in the gas, r²SCAN+rVV10 with zero-point terms was off by 0.18 eV on average (8%), and missed our mark on the changes between like reactions (0.28 eV off, or about 100% of their mean size). On those molecules ωB97M-V (7%) and CCSD(T) (5%) met our marks. The highest step of one atom's removal didn't predict the measured activation energies of eight whole etches of Si and SiO₂, and missed our mark. Three of those, all by halogens or their atoms, had a stage for which no path to a stable product was found, and the other five were off by 0.8 eV on average (about 80%). These checks, and any counts of repeated searches, are from calculations in our DFT code, another code. The quickest 26 of 28 steps that were searched afresh in both codes had the same sort of outcome, though in one a search found only a part of the path. Their r²SCAN+rVV10 barriers and other energies differed by a mean 0.018 eV (under 2%), and by at most 0.05 eV but for two reaction energies (0.13 and 0.28 eV), whose searches probably found different products. The other 2 weren't compared. RPBE has no dispersion term, so can put a state that dispersion binds, as it does a large adsorbed molecule, far too high. The methods' agreement is therefore also counted without it. A value “on a cluster” is a hybrid's on the slab, corrected to the named method on a cluster that is cut from it, and so isn't independent of that hybrid's."], "members": [{"member": "amorphous SiO₂ with 4.1 OH per nm²; site 1; (*O)₂Si(OH)₂; bond to *O (a back bond)", "note": "Its own record lists a doubt.", "r²SCAN+rVV10": -0.89, "CCSD(T) on a cluster": -0.84, "HSE06-D3(BJ)": -0.87, "rev-vdW-DF2": -0.81, "RPBE": -0.22, "ωB97M-V on a cluster": -0.84}, {"member": "α-cristobalite SiO₂(101) with 4.9 single silanols per nm²; site 1; (*O)₂Si(OH)₂; bond to *O (a back bond)", "r²SCAN+rVV10": -0.89, "CCSD(T) on a cluster": -0.83, "HSE06-D3(BJ)": -0.85, "rev-vdW-DF2": -0.83, "RPBE": -0.33, "ωB97M-V on a cluster": -0.83}], "agreement": {"margin": 0.03, "all methods but CCSD(T) on a cluster and RPBE and ωB97M-V on a cluster": {"on_each_member's_sign": {"agree": 2, "disagree": 0}, "on_each_pair's_order": {"agree": 0, "disagree": 0, "too_close_to_tell": 1}}, "all methods": {"on_each_member's_sign": {"agree": 2, "disagree": 0}, "on_each_pair's_order": {"agree": 0, "disagree": 0, "too_close_to_tell": 1}}, "HSE06-D3(BJ) against r²SCAN+rVV10": {"on_each_member's_sign": {"agree": 2, "disagree": 0}, "on_each_pair's_order": {"agree": 0, "disagree": 0, "too_close_to_tell": 1}, "mean_difference": 0.03, "mean_absolute_difference_as_percent_of_the_mean_size": 3.4, "mean_absolute_difference_in_changes_between_members_as_percent_of_their_mean_size": null}, "rev-vdW-DF2 against r²SCAN+rVV10": {"on_each_member's_sign": {"agree": 2, "disagree": 0}, "on_each_pair's_order": {"agree": 0, "disagree": 0, "too_close_to_tell": 1}, "mean_difference": 0.07, "mean_absolute_difference_as_percent_of_the_mean_size": 7.9, "mean_absolute_difference_in_changes_between_members_as_percent_of_their_mean_size": null}, "CCSD(T) on a cluster against r²SCAN+rVV10": {"on_each_member's_sign": {"agree": 2, "disagree": 0}, "on_each_pair's_order": {"agree": 0, "disagree": 0, "too_close_to_tell": 1}, "mean_difference": 0.055, "mean_absolute_difference_as_percent_of_the_mean_size": 6.2, "mean_absolute_difference_in_changes_between_members_as_percent_of_their_mean_size": null}, "RPBE against r²SCAN+rVV10": {"on_each_member's_sign": {"agree": 2, "disagree": 0}, "on_each_pair's_order": {"agree": 0, "disagree": 0, "too_close_to_tell": 1}, "mean_difference": 0.615, "mean_absolute_difference_as_percent_of_the_mean_size": 69.1, "mean_absolute_difference_in_changes_between_members_as_percent_of_their_mean_size": null}, "ωB97M-V on a cluster against r²SCAN+rVV10": {"on_each_member's_sign": {"agree": 2, "disagree": 0}, "on_each_pair's_order": {"agree": 0, "disagree": 0, "too_close_to_tell": 1}, "mean_difference": 0.055, "mean_absolute_difference_as_percent_of_the_mean_size": 6.2, "mean_absolute_difference_in_changes_between_members_as_percent_of_their_mean_size": null}}}, {"quantity": "the reaction energy, in eV", "methods_and_checks": ["Plane-wave PAW DFT on slabs in VASP 6.6.1, with no zero-point terms. A learned potential proposed the structures, r²SCAN+rVV10 converged them, and any other method is a single point on those. Where 17 saddles from the same search were set against experiments, mostly for small molecules on silicon and metals, r²SCAN+rVV10's energy from the gas was off by 0.38 eV on average (70% of their mean size), and too low in 16. Against seven measured activation energies of eliminations from silanes, halodisilanes and germanes in the gas, r²SCAN+rVV10 with zero-point terms was off by 0.18 eV on average (8%), and missed our mark on the changes between like reactions (0.28 eV off, or about 100% of their mean size). On those molecules ωB97M-V (7%) and CCSD(T) (5%) met our marks. The highest step of one atom's removal didn't predict the measured activation energies of eight whole etches of Si and SiO₂, and missed our mark. Three of those, all by halogens or their atoms, had a stage for which no path to a stable product was found, and the other five were off by 0.8 eV on average (about 80%). These checks, and any counts of repeated searches, are from calculations in our DFT code, another code. The quickest 26 of 28 steps that were searched afresh in both codes had the same sort of outcome, though in one a search found only a part of the path. Their r²SCAN+rVV10 barriers and other energies differed by a mean 0.018 eV (under 2%), and by at most 0.05 eV but for two reaction energies (0.13 and 0.28 eV), whose searches probably found different products. The other 2 weren't compared. RPBE has no dispersion term, so can put a state that dispersion binds, as it does a large adsorbed molecule, far too high. The methods' agreement is therefore also counted without it. A value “on a cluster” is a hybrid's on the slab, corrected to the named method on a cluster that is cut from it, and so isn't independent of that hybrid's."], "members": [{"member": "amorphous SiO₂ with 4.1 OH per nm²; site 1; (*O)₂Si(OH)₂; bond to *O (a back bond)", "note": "Its own record lists a doubt. It's to the lowest product found, which is at another bond or site than the path. The path's own is -0.03 eV in r²SCAN+rVV10. ", "r²SCAN+rVV10": -0.29, "HSE06-D3(BJ)": -0.26, "rev-vdW-DF2": -0.24, "RPBE": 0.45}, {"member": "α-cristobalite SiO₂(101) with 4.9 single silanols per nm²; site 1; (*O)₂Si(OH)₂; bond to *O (a back bond)", "note": "It's to the lowest product found, which is at another bond or site than the path. The path's own is -0.03 eV in r²SCAN+rVV10. ", "r²SCAN+rVV10": -0.44, "HSE06-D3(BJ)": -0.36, "rev-vdW-DF2": -0.36, "RPBE": 0.13}], "agreement": {"margin": 0.03, "all methods but RPBE": {"on_each_member's_sign": {"agree": 2, "disagree": 0}, "on_each_pair's_order": {"agree": 1, "disagree": 0}}, "all methods": {"on_each_member's_sign": {"agree": 0, "disagree": 2}, "on_each_pair's_order": {"agree": 1, "disagree": 0}}, "HSE06-D3(BJ) against r²SCAN+rVV10": {"on_each_member's_sign": {"agree": 2, "disagree": 0}, "on_each_pair's_order": {"agree": 1, "disagree": 0}, "mean_difference": 0.055, "mean_absolute_difference_as_percent_of_the_mean_size": 15.1, "mean_absolute_difference_in_changes_between_members_as_percent_of_their_mean_size": 33.3}, "rev-vdW-DF2 against r²SCAN+rVV10": {"on_each_member's_sign": {"agree": 2, "disagree": 0}, "on_each_pair's_order": {"agree": 1, "disagree": 0}, "mean_difference": 0.065, "mean_absolute_difference_as_percent_of_the_mean_size": 17.8, "mean_absolute_difference_in_changes_between_members_as_percent_of_their_mean_size": 20.0}, "RPBE against r²SCAN+rVV10": {"on_each_member's_sign": {"agree": 0, "disagree": 2}, "on_each_pair's_order": {"agree": 1, "disagree": 0}, "mean_difference": 0.655, "mean_absolute_difference_as_percent_of_the_mean_size": 179.5, "mean_absolute_difference_in_changes_between_members_as_percent_of_their_mean_size": 113.3}}}]}